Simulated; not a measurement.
{"formula": "KHg2InBr8", "space_group": "P-1", "property": "Bader charges", "method": {"name": "r²SCAN+rVV10, with Bader's analysis of the density", "program": "our DFT code", "known_error": "In our tests on over 100 crystals, our DFT code's and VASP's mean charges of an element differed by 0.01 e in the median, and by about 0.3 e at most, in perchlorates, where our DFT code's match a calculation with all the electrons."}, "notes": ["Sites are numbered by element in the order of the structure's list, and are given only where an element's atoms differ by 0.05 e or more.", "A Bader charge is not an oxidation state: in a salt it's usually smaller, and in an alloy it also counts how the atoms share the space.", "Our own script averages the atoms' charges, and gives any maximum of the density on a bond between two like atoms of a non-metal or metalloid to those atoms.", "The values leave out spin–orbit coupling.", "The remaining notes are on the crystal's structure and ground state.", "The gap of a halide in r²SCAN+rVV10 is typically 25 to 35% too narrow, by our tests."], "caution": "The crystal's structure or ground state is in some doubt; see the notes after the results.", "values": {"mean_charges_e": {"K": 0.85, "Hg": 0.73, "In": 1.52, "Br": -0.48}, "charges_of_unlike_sites_e": {"Br1": -0.55, "Br2": -0.55, "Br3": -0.39, "Br4": -0.43}, "mean_basin_volumes_Å3": {"K": 22.5, "Hg": 23.9, "In": 15.2, "Br": 37.4}}, "structure": {"cell": {"a": 6.767, "b": 6.944, "c": 9.066, "alpha": 111.82, "beta": 91.38, "gamma": 99.92}, "sites": [["K", "1a", 0, 0, 0], ["Hg", "2i", 0.4926, 0.2447, 0.7892], ["In", "1b", 0, 0, 0.5], ["Br", "2i", 0.0889, 0.716, 0.2159], ["Br", "2i", 0.1618, 0.8103, 0.6564], ["Br", "2i", 0.3645, 0.2559, 0.5251], ["Br", "2i", 0.463, 0.2722, 0.0748]], "relaxed_in": "r²SCAN+rVV10", "starting_structure": "a calculated one from the Alexandria database"}, "ground_state": {"method": "r²SCAN+rVV10", "program": "our DFT code", "energy_above_hull_meV_per_atom": 35, "magnetic_order": "none"}, "notes_on_the_results": {"notes": ["The remaining notes are on the crystal's structure and ground state.", "The crystal's relaxation moved far from the starting structure."]}, "run_times": {"this_property": ["Our DFT code, r²SCAN+rVV10 single point with Bader charges (12 atoms, 120 k-points): 20 s on 16 vCPUs (Intel Xeon)."]}}